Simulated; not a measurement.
{"formula": "MgPd2Al2", "space_group": "P4/mbm", "property": "optical response and colour of a metal", "method": {"name": "r²SCAN", "program": "dft", "known_error": "In our tests on 21 metals, its reflectance near 633 nm missed the measured one by 4 percentage points in the median, but by 19 to 28 in copper, TiN and AuAl₂, and in an earlier test by 38 in VN."}, "notes": ["The spectrum is that of independent particles, without local fields or spin–orbit coupling. The free electrons' damping isn't calculated, but taken as 0.1 eV. The transitions between bands are smeared by 0.1 eV, and their lifetimes, which would smooth peaks and dips, are left out.", "A reflectance is a flat surface's at normal incidence, and the colour is that of its mirror reflection in daylight. They and ε are means over polarisations. The film is free-standing and has that mean ε, and the sunlight is AM1.5G. The sphere is far smaller than the wavelength, and a value for a range is a mean over photon energy. The dip is the lowest clear local minimum from 390 to 750 nm, and its place is only rough.", "The lowest plasmon is taken as the first energy at which ε₁ rises through zero with an ε₂ under 2, or under 5 if that zero is sharp. The strongest peak of energy loss can lie far higher. Over 8 eV ε₁ often grazes zero, so the plasmon can be many eV wide, and another zero could have counted. Its energy hasn't been tested against measurement."], "caution": "The crystal's structure or ground state is in some doubt; see the notes after the results.", "values": {"unscreened_plasma_energy_of_free_electrons_eV": 5.24, "least_unscreened_plasma_energy_over_polarisations_eV": 5.14, "polarisation_of_plasmon_and_onset": "none, as they are those of the mean ε", "lowest_plasmon_eV": 14.17, "interband_onset_eV": null, "reflectance_percent": {"450 nm": 56, "550 nm": 56, "633 nm": 53, "650 nm": 52}, "permittivity_at_633_nm": {"ε1": -5.9, "ε2": 17}, "dip_in_reflectance": {"wavelength_nm": 670, "reflectance_percent": 51}, "interband_ε2": {"0.5 eV": 26, "0.75 eV": 30, "1 eV": 40, "1.25 eV": 38, "1.5 eV": 24, "2 eV": 16, "3 eV": 11, "5 eV": 5.7}, "plasmonic_quality_−ε1/ε2_at_633_nm": 0.35, "colour_CIELAB": {"L*": 79, "a*": -1, "b*": 0, "C*": 1}, "sunlight_absorbed_by_an_opaque_piece_percent": 38, "daylight_through_a_10_nm_film_percent": 29, "width_of_hyperbolic_range_eV": 0.0, "absorption_of_a_small_sphere_in_water_um2_per_um3": {"400 to 700 nm": 15, "700 to 1350 nm": 7.1}, "mean_interband_ε2_from_800_to_2500_nm": 33}, "structure": {"cell": {"a": 7.319, "c": 2.909}, "sites": [["Mg", "2a", 0, 0, 0], ["Pd", "4h", 0.1656, 0.6656, 0.5], ["Al", "4g", 0.3692, 0.8692, 0]], "relaxed_in": "r²SCAN", "starting_structure": "a calculated one from the Alexandria database"}, "ground_state": {"method": "r²SCAN", "program": "dft", "energy_above_hull_meV_per_atom": 49, "magnetic_order": "none"}, "notes_on_the_results": {"notes": ["The free electrons' plasma energy is 5.24 eV (5.3 across c and 5.1 along c). The mean ε₁ first rises through zero at 6.69 eV, but with an ε₂ of 5.0 that is too damped to count as a plasmon. The lowest zero that is sharp, or has little loss, is the plasmon at 14.17 eV. By axis, the lowest plasmons are: none under 8 eV (a zero at 0.91 eV is too damped) across c and 1.71 eV along c.", "Up to 8 eV, the mean ε₂ of the transitions between bands has a local peak of 43 at 1.1 eV. It is already over 1 at 0.3 eV, the lowest energy that is looked at, so no onset is given. A clear window, in which it stays under 1 just above the plasmon, is looked for only where the plasmon lies under 5 eV.", "At 633 nm, by axis, ε is −12 + 24i across c and 5.5 + 4.6i along c. Depending on the polarisation, it reflects 67% across c and 24% along c, a contrast of 43 points.", "Between 0.5 and 5 eV, a small sphere of it in water absorbs with its most prominent peak at 1.63 eV, where its cross-section for each volume is 15 μm² per μm³ and ε is −2.2 + 4.7i for the polarisation that absorbs most. By 5 eV that cross-section has risen further, to 79. The sphere's plasmon needs ε₁ near −3.5 and a small ε₂.", "From 1.72 eV to 3.99 eV, ε₁ is negative for one polarisation and positive for another, and that is the widest of several such stretches. But to count as hyperbolic it has to be larger in size than ε₂ in both, and no such range is 0.05 eV wide. Within that stretch it comes nearest at 2.80 eV, where ε is −8.9 + 12i across c and 7.8 + 11i along c.", "The remaining notes are on the crystal's structure and ground state.", "Another structure of this formula, one from Alexandria in space group P4/mbm too but with its atoms arranged differently, lies 13 meV per atom below the crystal."]}, "run_times": {"this_property": ["r²SCAN single point with independent-particle optics (10 atoms, 400 k-points, 200-point k-mesh for the optics, 122 bands, k·p interpolation between the k-points): 2.2 min on 4 vCPUs (Intel Xeon)."]}}